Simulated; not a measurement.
{"fragment": "Ti(CH3CH(CH3)O)3(CH3C(CH3)O)", "formula": "TiC12H27O4", "face": "TiN(100)", "about": "Part of a network of reactions for the thermal atomic layer deposition of TiN on itself. The slab was cut from the crystal at rev-vdW-DF2's lattice (a = 4.230 Å), and is 6.4 Å thick, with its lowest 50% of atoms held and N and Ti outermost. In rev-vdW-DF2 it had the lowest surface energy of 6 endings with the film's own formula, of 6 low-index faces that aren't polar, each in its smallest cell. In rev-vdW-DF2's tests of this slab with Cl, CO and an adatom, a finer k-mesh than the energies' moved an energy of adsorption by up to 0.03 eV (1.4%), a wider cell (where the site was the same) by 0.010 eV (0.5%), and more held layers by 0.12 eV (6.2%), where the percentages are of those energies' mean size. Its low work function can bring the program's warning of density in the vacuum, but 7.5 Å more vacuum moved the energies of NH₃, NH₂ and Br by under 0.001 eV (0.1% of their binding). Vibrations are taken on a rigid slab, so by the reduced mass the stretch of a bond to one of its N, other than H's, can be a quarter or more too low.", "method": "Plane-wave PAW DFT. rev-vdW-DF2 made the structures and vibrations, from starts that learned potentials proposed, and r²SCAN+rVV10, optB88-vdW and RPBE are single points on those structures. optB88-vdW is close kin to rev-vdW-DF2, so their agreement shows little, and RPBE has no dispersion, so it binds large fragments too weakly. A star marks what is adsorbed. Each fragment is alone in its cell on a clean face, where a film that grows is crowded and rough. Energies are electronic, with no zero-point energy unless they say so. The slab is Ti60N60, with its lowest 60 atoms held, in a cell of 1.34 nm² by 25 Å, with a dipole correction. Its k-mesh is 2×2 shifted for structures and 2×2 shifted for energies, which are extrapolated from a Gaussian smearing of 0.2 eV. Each energy had a search for lower electronic states. rev-vdW-DF2's also tested for a magnet, and the other methods have spin only where it found one. Free molecules and solids were relaxed in rev-vdW-DF2 too, in cells and meshes of their own, and each method has one cutoff for them and the slab. Atoms count as bonded within 1.22 times the sum of their covalent radii plus 0.1 Å, and hollows of different stacking aren't told apart. Wavenumbers are with the slab held still, so by the reduced mass the stretch of a bond to one of its atoms is too low, by up to about half where that atom is much the lighter.", "search": "The learned potential PET-MAD relaxed 112 starts, which were made by docking it at random sites. It then tried 96 changes to the lowest. Another learned potential relaxed 144 more starts. DFT relaxed 4 of the proposed structures.", "known_errors": ["Against 9 binding energies of H, O and small molecules on Ru, Rh and Ir, derived from measurements, the mean absolute error was 0.33 eV (29% of the mean size) in rev-vdW-DF2, 0.49 (43%) in r²SCAN+rVV10, 0.33 (29%) in optB88-vdW and 0.29 (25%) in RPBE. In rev-vdW-DF2, all of them were too strong. RPBE's error is mostly that of NH₃ and two alkanes, which it binds too weakly or not at all. In rev-vdW-DF2, 7 differences between them of over 0.2 eV (0.61 on average) were 25% off, and 100% had the right sign. So rev-vdW-DF2 missed our pass mark (0.2 eV and 25%, with differences under 50% off and 85% right in sign). Trends between faces are barely tested. No measured case had a halogen, a precursor or a large ligand, or was on Mo or a compound.", "In all 26 whole reactions that were checked against tabulated enthalpies (of metal halides, carbonyls and RuO₄), all four methods put the way from the gaseous precursor to the film too far uphill, by a mean 1.6 to 1.9 eV a molecule (47% to 57% of the mean size). Their spread doesn't show this error, and how it's shared among the steps is unknown.", "A random 75 early fragments were searched again, about three times as hard and from another seed. In rev-vdW-DF2 that found a state over 0.1 eV lower (3% of a mean formation energy) in 6 of them, by at most 0.8 eV. The larger ones among them had had about 50 to 65 starts on PET-MAD, where later ones have 112."], "formation_energy_eV": {"reaction": "Ti(solid) + 12 CH4(g) + 4 H2O(g) → Ti(CH3CH(CH3)O)3(CH3C(CH3)O)* + 14.5 H2(g)", "rev-vdW-DF2": 1.43, "r²SCAN+rVV10": 1.56, "optB88-vdW": 0.53, "RPBE": 7.63, "range": "7.10 eV, 255% of their mean size (1.03 eV without RPBE)", "signs": "agree"}, "in_rev-vdW-DF2": {"bonded": "Ti to 1 N and 4 Ti; O to 1 Ti (×3); C to 1 Ti", "bonds_to_the_slab_Å": {"Ti1–N(s)": [2.02], "Ti1–Ti(s)": [2.96, 2.98, 3.01, 3.08], "O12–Ti(s)": [2.1], "O23–Ti(s)": [2.1], "O34–Ti(s)": [2.03], "C39–Ti(s)": [2.53]}, "own_bonds_Å": {"C2–C6": 1.53, "C6–C8": 1.52, "Ti1–O12": 2.04, "C6–O12": 1.43, "C13–C17": 1.53, "C17–C19": 1.53, "Ti1–O23": 2.04, "C17–O23": 1.43, "C24–C28": 1.53, "C28–C30": 1.53, "Ti1–O34": 2.04, "C28–O34": 1.43, "Ti1–C39": 2.41, "C35–C39": 1.53, "C39–C40": 1.53, "Ti1–O44": 1.84, "C39–O44": 1.42}, "bader_charge_e": -1.02, "bader_charges_e": {"Ti1": 1.96, "C2": 0.01, "C6": 0.52, "C8": 0.01, "O12": -1.15, "C13": 0.02, "C17": 0.52, "C19": 0.01, "O23": -1.16, "C24": 0.01, "C28": 0.53, "C30": 0.01, "O34": -1.16, "C35": 0.01, "C39": 0.14, "C40": 0.01, "O44": -1.04}, "work_function_eV": {"clean": 3.18, "with_it": 3.12}, "d_band_centre_of_the_bonded_atoms_when_clean_eV": 0.79, "largest_move_of_a_slab_atom_Å": 0.19, "wavenumbers_cm-1": "47 52 70 77 87 104 107 109 119 124 138 150 155 163 180 190 198 213 220 221 230 236 242 248 252 267 285 297 302 310 316 324 328 368 391 403 412 419 429 440 452 471 499 515 518 538 678 781 812 814 818 875 885 887 895 900 903 904 905 915 931 941 949 1037 1091 1093 1100 1103 1106 1111 1125 1127 1137 1143 1143 1284 1289 1299 1302 1309 1310 1315 1316 1319 1334 1339 1342 1357 1365 1406 1414 1415 1417 1424 1425 1429 1431 1438 1439 1442 1447 1450 1453 1455 1464 2802 2863 2870 2872 2883 2903 2907 2915 2927 2927 2929 2938 2950 2972 2982 2990 2995 3002 3007 3012 3014 3014 3020 3024 3030 3038 3075", "poses_and_their_eV_above_it_on_the_structures_mesh": [["Ti to 1 N and 4 Ti; O to 1 Ti (×3); C to 1 Ti", 0.0], ["Ti to 1 N and 4 Ti; O to 1 Ti (×4); C to 1 Ti", 0.12], ["Ti to 1 N and 4 Ti; O to 1 Ti (×4)", 0.16], ["Ti to 1 N and 4 Ti; O to 1 Ti (×4); C to 1 Ti", 0.25]], "structure_Å": "Ti1 0.00 0.00 2.09; C2 1.80 -1.10 4.53; H3 2.50 -0.26 4.68; H4 0.78 -0.70 4.55; H5 1.90 -1.79 5.38; C6 2.12 -1.82 3.22; H7 1.51 -2.74 3.15; C8 3.59 -2.22 3.20; H9 3.84 -2.79 4.11; H10 4.23 -1.32 3.18; H11 3.84 -2.83 2.32; O12 1.78 -0.99 2.10; C13 -1.06 -4.10 3.03; H14 -1.62 -4.73 3.74; H15 0.00 -4.09 3.34; H16 -1.15 -4.60 2.05; C17 -1.64 -2.69 3.00; H18 -2.68 -2.76 2.60; C19 -1.73 -2.16 4.43; H20 -2.03 -1.11 4.46; H21 -0.75 -2.25 4.94; H22 -2.46 -2.76 4.99; O23 -0.91 -1.83 2.12; C24 1.49 3.75 3.33; H25 2.06 4.17 4.18; H26 0.42 3.89 3.54; H27 1.77 4.32 2.43; C28 1.83 2.28 3.15; H29 1.50 1.74 4.06; C30 3.34 2.07 3.00; H31 3.56 1.05 2.67; H32 3.76 2.79 2.27; H33 3.86 2.27 3.95; O34 1.12 1.70 2.05; C35 -2.11 2.74 2.75; H36 -2.26 2.94 3.83; H37 -2.97 3.19 2.22; H38 -1.19 3.26 2.44; C39 -2.02 1.24 2.50; C40 -3.38 0.58 2.78; H41 -3.38 -0.50 2.55; H42 -4.19 1.08 2.22; H43 -3.64 0.70 3.86; O44 -1.07 0.70 3.41; Ti(s) -1.79 1.08 -0.01; Ti(s) 1.20 1.83 0.02; Ti(s) -1.02 -1.90 0.03; Ti(s) 1.97 -1.17 0.02; N(s) 0.07 -0.03 0.07"}, "run_times": ["a search for a fragment's poses with the learned potential PET-MAD (164 atoms): 3,131 s on 16 vCPUs (Intel Xeon).", "relaxations with a learned potential, and not DFT (164 atoms): 44 s on one shared H100.", "rev-vdW-DF2 relaxation of a slab, 5 runs (120 to 164 atoms): 53 to 1,016 s each on 16 vCPUs (AMD EPYC, Intel Xeon).", "rev-vdW-DF2 single point on a slab, with a search for lower electronic states, 3 runs (120 to 164 atoms): 85 to 949 s each on 16 vCPUs (AMD EPYC, Intel Xeon).", "r²SCAN+rVV10 single point on a slab, with a search for lower electronic states, 2 runs (120 to 164 atoms): 247 to 297 s each on 16 vCPUs (AMD EPYC, Intel Xeon).", "optB88-vdW single point on a slab, with a search for lower electronic states, 2 runs (120 to 164 atoms): 63 to 190 s each on 16 vCPUs (AMD EPYC, Intel Xeon).", "RPBE single point on a slab, with a search for lower electronic states, 2 runs (120 to 164 atoms): 45 to 68 s each on 16 vCPUs (Intel Xeon).", "rev-vdW-DF2 force constants of an adsorbate by finite differences in the DFT code, 8 runs (164 atoms): 840 to 2,991 s each on 16 vCPUs (AMD EPYC, Intel Xeon)."]}